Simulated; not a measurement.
{"formula": "CoRhSb2", "space_group": "P-3m1", "property": "Mössbauer parameters", "of": {"nucleus": "121Sb"}, "method": {"name": "r²SCAN", "program": "dft", "known_error": "In our tests its isomer shifts missed 16 measured ones by 0.5 mm/s on average, and its quadrupole couplings missed 83 measured ones of various elements, three of them Sb's, by 10% in the median."}, "notes": ["The parameters are for atoms at rest. Velocities are for the γ ray of 37.13 keV. The coupling is eQVzz, for the ground level's tabulated quadrupole moment Q of −543 mb (Stone, IAEA, INDC(NDS)-0833, 2021).", "The hyperfine field rests on the calculated magnetic order, leaves out its orbital and dipolar parts, and isn't given as a value. At Sb in Pd₂MnSb it was 15% too large (Phys. Rev. C 13, OSTI 7362589).", "The isomer shift is against InSb, from the density at the nucleus by a straight line that is fitted to the measured shifts of 16 sites. In our tests that line put InSb itself at +0.47 mm/s, and not at zero. How well it ranks similar crystals hasn't been tested.", "Spin–orbit coupling is left out, which can move the gradients at and beside Sb. In our tests it moved some heavy elements' by next to nothing, and Bi's in Bi₂Se₃ by over half.", "The gradients are those of the magnetic state, whose order, uneven filling of the orbitals or slight distortion can give a site a gradient or an asymmetry that the structure's symmetry forbids.", "The remaining notes are on the crystal's structure and ground state.", "r²SCAN puts the magnetic metals Cr, Fe and Co too low in energy beside many of their compounds, so one that has been made can seem unstable, most of all where that element is among its competing phases."], "caution": "The crystal's structure or ground state is in some doubt; see the notes after the results.", "values": {"sites": {"Sb": {"isomer_shift_mm_per_s": 1.2, "quadrupole_coupling_mm_per_s": -3.87, "Vzz_1e21_V_per_m2": 8.82, "asymmetry": 0.02, "Vzz_axis": "along c", "contact_hyperfine_field_T": null}}}, "structure": {"cell": {"a": 3.915, "c": 5.392}, "sites": [["Co", "1a", 0, 0, 0], ["Rh", "1b", 0, 0, 0.5], ["Sb", "2d", "1/3", "2/3", 0.2333]], "relaxed_in": "r²SCAN", "starting_structure": "a calculated one from the Open Quantum Materials Database"}, "ground_state": {"method": "r²SCAN", "program": "dft", "energy_above_hull_meV_per_atom": 113, "magnetic_order": "antiferromagnetic"}, "notes_on_the_results": {"notes": ["At Sb the calculation gives a contact hyperfine field of size 0.6 T.", "By Löwdin's projections, Sb's valence shell holds 1.63 s and 3.34 p electrons, of which the p orbital along the axis of Vzz holds 1.07 electrons, and the two across it 1.13 each on average. These counts move charge from anions to cations, so they compare only between sites with like neighbours, and to about 0.03 electron. In our tests an imbalance of under 0.2 electron followed the gradient poorly. In a few test crystals an s electron was worth about −19 mm/s of shift, and a p electron +1.", "The remaining notes are on the crystal's structure and ground state.", "Only some starts reach its moments, and DFT often gives such a metal moments that the real one lacks, so this one's may not be real."]}, "run_times": {"this_property": ["r²SCAN single point with electric field gradients, 2 runs (8 atoms, spin-polarised): 81 s (1,296 k-points) and 2.3 min (2,640 k-points) on 16 vCPUs (AMD EPYC).", "r²SCAN single point (8 atoms, 1,950 k-points, spin-polarised): 2.3 min on 16 vCPUs (AMD EPYC).", "Together these used 95 vCPU-minutes."]}}